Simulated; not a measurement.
{"series": "Ti in place of Hf, at charge 0, at the grain boundaries of HfO2 (monoclinic)", "what_changes": "the boundary", "about": "These values are gathered from the members' own records, and the series may have further members that aren't given here. A pair of members is compared in the methods that have both. The methods disagree on it if two put it in opposite orders, each by more than any stated margin, and it's otherwise too close to tell if one is within that margin. Signs are counted likewise. A percentage is null where the mean size is within the margin. Agreement between methods doesn't show that they're right.", "quantities": [{"quantity": "segregation energy, in eV: the guest's lowest form at the boundary less its lowest in the bulk, so negative where it's bound", "methods_and_checks": ["r²SCAN relaxations, from a learned potential's search, with the other methods as single points on those structures, scaled to their own lattices. They're at 0 K, with one guest in a small periodic cell. DD-PBE0 is the dielectric-dependent hybrid, with 22.0% of exact exchange, from r²SCAN's ε∞ of the crystal. A guest is kept to its named sort of site, in the bulk too, though it may prefer another. In our tests on 5 cases in oxides, twice the area moved the lowest segregation energy by 0.07 eV on average (12% of the mean size, and at most 0.29 eV). Harder searches on other potentials found a form over 0.05 eV lower, in the bulk or at the boundary, in none of 12 random cases. Our segregation energies in oxides have no lab check, as we found no usable measurement."], "members": [{"member": "(110) twin boundary", "r²SCAN": -0.36, "HSE06": -0.38, "DD-PBE0": -0.38, "PBEsol": -0.36}, {"member": "(011) twin boundary", "r²SCAN": -0.42, "HSE06": -0.46, "DD-PBE0": -0.46, "PBEsol": -0.36}], "agreement": {"margin": 0.05, "all methods": {"on_each_member's_sign": {"agree": 2, "disagree": 0}, "on_each_pair's_order": {"agree": 0, "disagree": 0, "too_close_to_tell": 1}}, "HSE06 against r²SCAN": {"on_each_member's_sign": {"agree": 2, "disagree": 0}, "on_each_pair's_order": {"agree": 1, "disagree": 0}, "mean_difference": -0.03, "mean_absolute_difference_as_percent_of_the_mean_size": 7.7, "mean_absolute_difference_in_changes_between_members_as_percent_of_their_mean_size": 33.3}, "DD-PBE0 against r²SCAN": {"on_each_member's_sign": {"agree": 2, "disagree": 0}, "on_each_pair's_order": {"agree": 1, "disagree": 0}, "mean_difference": -0.03, "mean_absolute_difference_as_percent_of_the_mean_size": 7.7, "mean_absolute_difference_in_changes_between_members_as_percent_of_their_mean_size": 33.3}, "PBEsol against r²SCAN": {"on_each_member's_sign": {"agree": 2, "disagree": 0}, "on_each_pair's_order": {"agree": 0, "disagree": 0, "too_close_to_tell": 1}, "mean_difference": 0.03, "mean_absolute_difference_as_percent_of_the_mean_size": 7.7, "mean_absolute_difference_in_changes_between_members_as_percent_of_their_mean_size": 100.0}}}, {"quantity": "change in the ideal work of separation, in eV for each guest, when the boundary is parted into two free faces, with the guest in its lowest form on or just under either face", "methods_and_checks": ["r²SCAN relaxations, from a learned potential's search, with the other methods as single points on those structures, scaled to their own lattices. They're at 0 K, with one guest in a small periodic cell. DD-PBE0 is the dielectric-dependent hybrid, with 22.0% of exact exchange, from r²SCAN's ε∞ of the crystal. A guest is kept to its named sort of site, in the bulk too, though it may prefer another. In our tests on 5 cases in oxides, twice the area moved the lowest segregation energy by 0.07 eV on average (12% of the mean size, and at most 0.29 eV). Harder searches on other potentials found a form over 0.05 eV lower, in the bulk or at the boundary, in none of 12 random cases. Too few measurements could be compared to pass or fail our changes to cohesion in oxides. r²SCAN had the wrong sign for the only guest with a value, which loose tests find to strengthen Al₂O₃'s boundaries."], "members": [{"member": "(110) twin boundary", "r²SCAN": -0.47, "HSE06": -0.48, "DD-PBE0": -0.48, "PBEsol": -0.44}, {"member": "(011) twin boundary", "r²SCAN": -0.44, "HSE06": -0.44, "DD-PBE0": -0.44, "PBEsol": -0.45}], "agreement": {"margin": 0.05, "all methods": {"on_each_member's_sign": {"agree": 2, "disagree": 0}, "on_each_pair's_order": {"agree": 0, "disagree": 0, "too_close_to_tell": 1}}, "HSE06 against r²SCAN": {"on_each_member's_sign": {"agree": 2, "disagree": 0}, "on_each_pair's_order": {"agree": 0, "disagree": 0, "too_close_to_tell": 1}, "mean_difference": -0.005, "mean_absolute_difference_as_percent_of_the_mean_size": 1.1, "mean_absolute_difference_in_changes_between_members_as_percent_of_their_mean_size": null}, "DD-PBE0 against r²SCAN": {"on_each_member's_sign": {"agree": 2, "disagree": 0}, "on_each_pair's_order": {"agree": 0, "disagree": 0, "too_close_to_tell": 1}, "mean_difference": -0.005, "mean_absolute_difference_as_percent_of_the_mean_size": 1.1, "mean_absolute_difference_in_changes_between_members_as_percent_of_their_mean_size": null}, "PBEsol against r²SCAN": {"on_each_member's_sign": {"agree": 2, "disagree": 0}, "on_each_pair's_order": {"agree": 0, "disagree": 0, "too_close_to_tell": 1}, "mean_difference": 0.01, "mean_absolute_difference_as_percent_of_the_mean_size": 4.4, "mean_absolute_difference_in_changes_between_members_as_percent_of_their_mean_size": null}}}]}